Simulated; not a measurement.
{"formula": "TaCl5", "space_group": "C2/m", "property": "Bader charges", "method": {"name": "r²SCAN+rVV10, with Bader's analysis of the density", "program": "our DFT code", "known_error": "In our tests on over 100 crystals, our DFT code's and VASP's mean charges of an element differed by 0.01 e in the median, and by about 0.3 e at most, in perchlorates, where our DFT code's match a calculation with all the electrons."}, "notes": ["Sites are numbered by element in the order of the structure's list, and are given only where an element's atoms differ by 0.05 e or more.", "A Bader charge is not an oxidation state: in a salt it's usually smaller, and in an alloy it also counts how the atoms share the space.", "Our own script averages the atoms' charges, and gives any maximum of the density on a bond between two like atoms of a non-metal or metalloid to those atoms.", "The values leave out spin–orbit coupling.", "The remaining notes are on the crystal's structure and ground state.", "In a crystal of molecules, the gap in r²SCAN+rVV10 was typically 35 to 45% narrower than by G₀W₀ in our tests."], "values": {"mean_charges_e": {"Ta": 2.58, "Cl": -0.52}, "charges_of_unlike_sites_e": {"Cl1": -0.6, "Cl2": -0.6, "Cl3": -0.6, "Cl4": -0.47, "Cl5": -0.52, "Cl6": -0.52, "Cl7": -0.47, "Cl8": -0.47, "Cl9": -0.52}, "mean_basin_volumes_Å3": {"Ta": 11.0, "Cl": 29.1}}, "structure": {"cell": {"a": 18.263, "b": 17.723, "c": 5.802, "beta": 90.51}, "sites": [["Ta", "4g", 0, 0.1108, 0], ["Ta", "8j", 0.1668, 0.3891, 0.4843], ["Cl", "4i", 0.0521, 0, 0.228], ["Cl", "4i", 0.2812, 0, 0.7406], ["Cl", "4i", 0.3854, 0, 0.2913], ["Cl", "8j", 0.0559, 0.1922, 0.2443], ["Cl", "8j", 0.0647, 0.4019, 0.2489], ["Cl", "8j", 0.1021, 0.0979, 0.7707], ["Cl", "8j", 0.1109, 0.308, 0.7269], ["Cl", "8j", 0.2226, 0.3079, 0.2422], ["Cl", "8j", 0.2311, 0.0979, 0.2809]], "relaxed_in": "r²SCAN+rVV10", "starting_structure": "a measured one from the Crystallography Open Database"}, "ground_state": {"method": "r²SCAN+rVV10", "program": "our DFT code", "energy_above_hull_meV_per_atom": 0, "magnetic_order": "none"}, "run_times": {"this_property": ["Our DFT code, r²SCAN+rVV10 single point with Bader charges (36 atoms, 48 k-points): 27 s on 16 vCPUs (AMD EPYC)."]}}